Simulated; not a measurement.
{"formula": "BaAg2SiSe2S2", "space_group": "Fmm2", "property": "Bader charges", "method": {"name": "r²SCAN+rVV10, with Bader's analysis of the density", "program": "our DFT code", "known_error": "In our tests on over 100 crystals, our DFT code's and VASP's mean charges of an element differed by 0.01 e in the median, and by about 0.3 e at most, in perchlorates, where our DFT code's match a calculation with all the electrons."}, "notes": ["A Bader charge is not an oxidation state: in a salt it's usually smaller, and in an alloy it also counts how the atoms share the space.", "Our own script averages the atoms' charges, and gives any maximum of the density on a bond between two like atoms of a non-metal or metalloid to those atoms.", "The remaining notes are on the crystal's structure and ground state.", "r²SCAN+rVV10 puts Cu's and Ag's filled d levels too high, so such a compound's gap is typically 0.6 to 1.1 eV too narrow, and can close."], "values": {"mean_charges_e": {"Ag": 0.36, "Ba": 1.51, "Si": 2.49, "Se": -1.09, "S": -1.26}, "mean_basin_volumes_Å3": {"Ag": 22.2, "Ba": 26.4, "Si": 6.7, "Se": 30.1, "S": 27.7}}, "structure": {"cell": {"a": 9.644, "b": 9.908, "c": 8.085}, "sites": [["Ag", "8b", 0.25, 0.25, 0], ["Ba", "4a", 0, 0, 0.2348], ["Si", "4a", 0, 0, 0.7247], ["Se", "8c", 0, 0.1892, 0.8845], ["S", "8d", 0.184, 0, 0.5807]], "relaxed_in": "r²SCAN+rVV10", "starting_structure": "a calculated one from the Open Quantum Materials Database"}, "ground_state": {"method": "r²SCAN+rVV10", "program": "our DFT code", "energy_above_hull_meV_per_atom": 15, "magnetic_order": "none"}, "run_times": {"this_property": ["Our DFT code, r²SCAN+rVV10 single point with Bader charges (8 atoms, 6×6×6 k-mesh): 35 s on 4 vCPUs (Intel Xeon)."]}}